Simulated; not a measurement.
{"formula": "ZnMoF6", "space_group": "P-31c", "property": "effective masses", "method": {"name": "r²SCAN+U without spin–orbit coupling or phonons, as the bare bands' conductivity masses, averaged over each edge's carriers at 300 K", "program": "The DFT code and BoltzTraP2 26.3.1"}, "notes": ["A carrier's mass is the harmonic mean over directions.", "The distance to the next band is the least at one k-point, among the states within 0.1 eV of the edge.", "The masses are averaged over magnetic domains.", "The moments are held in their order, which a real crystal may have lost at 300 K. Another order, even of nearly the same energy, can halve or double a heavy mass.", "Values are capped at 50 mₑ. A heavier mass is only rough, and the interpolation's noise can make it far too light.", "These masses can depend strongly on the U, and with the same U two codes differed by a quarter in one of our tests. Real carriers in such a crystal may hop as small polarons, which are left out.", "The remaining notes are on the crystal's structure and ground state.", "The gap in r²SCAN+U may be too narrow, but a U on Mo or W can also open a gap in a crystal that is really a metal.", "r²SCAN+U can choose the wrong magnetic order, or give one to a crystal that really has none."], "caution": "Some of these results are doubtful; see the notes after them.", "structure": {"cell": {"a": 4.979, "c": 9.565}, "sites": [["Zn", "2c", "1/3", "2/3", 0.25], ["Mo", "2b", 0, 0, 0], ["F", "12i", 0.0235, 0.3269, 0.1237]], "relaxed_in": "r²SCAN+U (U = 2.7 eV on Mo)", "starting_structure": "a calculated one from the Alexandria database"}, "values": {"electron_mass_mₑ": 12, "electron_masses_by_direction_mₑ": {"in the ab plane": "over 50", "along c": 4.3}, "electron_density_of_states_mass_mₑ": 13, "effective_density_of_conduction_states_at_300_K_per_cm3": 1.1e+21, "distance_to_the_next_conduction_band_of_its_spin_eV": 0.0, "hole_mass_mₑ": 15, "hole_masses_by_direction_mₑ": {"in the ab plane": 13, "along c": 22}, "hole_density_of_states_mass_mₑ": 15, "effective_density_of_valence_states_at_300_K_per_cm3": 1.4e+21, "distance_to_the_next_valence_band_of_its_spin_eV": 0.0}, "ground_state": {"method": "r²SCAN+U", "program": "dft", "energy_above_hull_meV_per_atom": 6, "magnetic_order": "antiferromagnetic", "kind_of_order_is_decided_in_this_method": false}, "notes_on_the_results": {"notes": ["Electrons: 120 mₑ in the ab plane and 4.26 along c, with a harmonic mean of 11.9. Their density-of-states mass, with all bands and valleys, is 12.6 mₑ. At the edge's own wavevector, the next band of its spin lies 0.20 eV higher. Among the states within 0.1 eV of the edge, that vertical distance falls to zero.", "The magnetic cell is twice as large as the crystal's primitive cell. That folds the bands, so the next band can be the same one, brought from another wavevector.", "The remaining notes are on the crystal's structure and ground state.", "The crystal lies 6 meV per atom above another structure of this formula, one from the Materials Project in space group R-3.", "The magnetic order is undecided, since the lowest states are too close to rank with confidence.", "The gap depends on the order: in r²SCAN+U and on the same k-points, another state, with a net moment of 2.0 μB per formula unit, has a gap that is 0.06 eV narrower."], "on_the_method": {"known_error": "We have no test on magnets or on bands as narrow as its electrons' and holes', whose masses depend strongly on the functional and the U, and whose real carriers often hop as small polarons."}}, "run_times": {"this_property": ["r²SCAN+U single point with band energies, 6 runs (32 atoms, 128 k-points, spin-polarised): from 24 s (bands at 1 k-point) to 93 s (bands at 320 k-points) on 16 vCPUs (AMD EPYC), summing to 6.0 min.", "BoltzTraP2, band interpolation and Boltzmann transport (32 atoms, 12 bands, 389 irreducible k-points): 6 s on 4 vCPUs (AMD EPYC).", "Together these used 97 vCPU-minutes."]}}